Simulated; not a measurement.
{"formula": "Zr6RuTe2", "space_group": "P-62m", "property": "electron–phonon coupling and superconductivity", "method": {"name": "Harmonic phonons and their coupling to the electrons by linear response in PBEsol, with spin–orbit coupling, and then the isotropic Eliashberg equations, with an assumed μ* of 0.13, the conventional value (arXiv:cond-mat/9604124), which we take at the phonons' root mean square energy", "program": "dft", "known_error": "In our tests on 11 heavy superconductors it gave 0.4 to 3.4 times the measured transition temperatures, and typically 0.8 times."}, "notes": ["The mesh of phonons stands for a supercell 14 Å wide. The electrons' smearing of 0.4 eV, with which the phonons were calculated, can hide a weak charge-density wave. For the sums over the Fermi surface, the phonons and their coupling were interpolated onto a much denser mesh.", "Our own script gets the gap at 0 K, which is Δ and not 2Δ, from the isotropic transition by Mitrović's fit, the coherence length from that gap, and the penetration depth from λ and the plasma energy, as means over directions for a crystal without defects.", "It's in PBEsol since we don't run r²SCAN's linear response with spin–orbit coupling."], "caution": "Some of these results are doubtful; see the notes after them.", "values": {"electron_phonon_coupling_lambda": 0.57, "lambda_by_the_element_that_moves": {"Zr": 0.35, "Ru": 0.1, "Te": 0.11}, "three_lowest_branches_share_of_lambda_percent": 30, "most_strongly_coupled_share_of_the_zone_that_gives_half_of_lambda_percent": 36, "superconducting_temperature_K": 1.8, "superconducting_temperature_at_other_mu_star_K": {"0.10": 2.8, "0.16": 1.1}, "superconducting_temperature_anisotropic_K": 2.0, "superconducting_temperature_by_mcmillans_formula_K": 2.0, "superconducting_temperature_by_allen_and_dynes_formula_K": 2.1, "superconducting_gap_meV": 0.28, "gap_spread_percent": 40, "london_penetration_depth_nm": 72, "coherence_length_nm": 170, "sommerfeld_coefficient_with_phonon_enhancement_mJ_per_K2_per_mol_of_formula_units": 25, "states_of_both_spins_at_fermi_level_per_eV_per_atom": 0.76, "plasma_energy_eV": 3.4, "root_mean_square_fermi_speed_1e6_m_per_s": 0.35, "coupling_weighted_logarithmic_mean_phonon_energy_meV": 14, "coupling_weighted_root_mean_square_phonon_energy_meV": 16, "lambda_times_mean_square_phonon_energy_meV2": 140, "phonon_energy_below_which_half_of_lambda_lies_meV": 14, "highest_phonon_energy_meV": 29}, "structure": {"cell": {"a": 7.881, "c": 3.629}, "sites": [["Zr", "3f", 0.4063, 0, 0], ["Zr", "3g", 0.753, 0, 0.5], ["Ru", "1a", 0, 0, 0], ["Te", "2d", "1/3", "2/3", 0.5]], "relaxed_in": "r²SCAN", "starting_structure": "a calculated one from the Materials Cloud three-dimensional crystals database, as copied in the data set Massive Atomic Diversity"}, "ground_state": {"method": "r²SCAN", "program": "dft", "energy_above_hull_meV_per_atom": 1, "magnetic_order": "none"}, "notes_on_the_results": {"notes": ["The values aren't for the structure given, but for the one to which it relaxes again in PBEsol without spin–orbit coupling, where its volume is 3.3% smaller.", "The anisotropic transition temperature is from equations that let the gap vary over the Fermi surface, and follow the density of states away from the Fermi level. At a quarter of that temperature, the middle 90% of the states at the Fermi level have gaps of 0.24 to 0.36 meV, a spread of 40% of their mean.", "With an eighth of the points on the mesh for the Fermi surface, λ comes out within 1%, and the transition within 0.1 K. The density of states on the mesh for the Fermi surface is 8% above the converged one, so λ is probably about as much too high. The figure that is given for the states at the Fermi level is the converged one, and not the mesh's. There were 2 runs, in which the phonons' mesh, the k-points and the Fermi surface's mesh stood for supercells of the following widths. At 14, 29 and 86 Å, the Fermi surface wasn't well resolved, and λ was 0.57. The run at 14, 29 and 115 Å gave this result. The phonons' own mesh wasn't refined."]}, "run_times": {"this_property": ["PBEsol single point, 2 runs (9 atoms): 7 s (63 k-points) and 18 s (686 k-points) on 4 vCPUs (AMD EPYC).", "PBEsol relaxation (9 atoms, 250 k-points, 5 steps): 19 s on 4 vCPUs (AMD EPYC).", "PBEsol+SOC DFPT electron–phonon coupling with its ground state, Boltzmann resistivity and Eliashberg equations, 2 runs (9 atoms, 128 k-points, 16-point q-mesh): 36 min (3,456-point fine k- and q-mesh) and 43 min (8,192-point fine k- and q-mesh) on 60 vCPUs (Intel Xeon).", "Together these used 79 vCPU-hours."]}}